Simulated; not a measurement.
{"reaction": "TaCl4(NH2) → TaCl3(NH2) + Cl", "what": "Loss of Cl from amidotetrachlorotantalum as a radical, in the gas", "ligands": {"NH2": "amido"}, "about": "Each species is calculated as one uncharged molecule in vacuum, in its lowest form found, whatever its form in a real solid, liquid or vapour. Molecules are chosen to fill series, and some have never been made.", "series": ["Loss of Cl from TaCl4Z as a radical, in the gas", "Loss of Cl from TaClₙ(NH2)₅₋ₙ as a radical, in the gas"], "method": {"program": "The DFT code, in Gaussian basis sets, with all electrons and scalar relativity (X2C).", "structures": "Shapes, conformers and spins were searched with the learned potential OrbMol-v2. The lowest few of each spin were then relaxed in PBE0-D3(BJ), which also gave the harmonic vibrations. That used x2c-TZVPPall on C and H, and the energies' basis on other atoms.", "energies": "Single points on those structures, each with a search for lower electronic states, in x2c-TZVPPall (quadruple zeta from K on) with added diffuse functions, and with no counterpoise correction. Open shells are unrestricted, and so is a singlet where that lowers it. Each species has the spin that is lowest in ωB97M-V, which is the main method. ωB97M(2) is a double hybrid. Its second-order term can fail badly for a partly filled d shell, above all in the first row.", "CCSD(T)": "On restricted Hartree–Fock orbitals, in x2c-TZVPPall, plus MP2's change on going to x2c-QZVPPall with added diffuse functions. Hf to Hg instead have cc-pwCVTZ-PP and cc-pwCVQZ-PP, with core potentials. The valence is correlated, with any shells just under it, and the rest is frozen. It isn't extrapolated to a complete basis.", "thermal_terms": "An ideal gas at 1 bar, of rigid rotors with PBE0-D3(BJ)'s unscaled harmonic vibrations. The entropy of modes under about 100 cm⁻¹ is damped by Grimme's formula. Only one conformer counts, so entropies and free energies of floppy molecules are rough. All the methods share these terms, and the spin–orbit shift.", "charges_and_bond_orders": "Intrinsic charges and spin populations come from the DFT code's own form of intrinsic atomic orbitals, and bond orders are Wiberg–Mayer indices in similar orbitals.", "spin_orbit_coupling": "Its shift is that of self-consistent two-component PBE0, in a triple-zeta basis with spin–orbit core potentials on heavy atoms. A light degenerate radical has its first-order lowering instead, and a free F, Cl or Br atom has its hydride's shift plus that lowering (an atom's from the DFT code's built-in PBE atom)."}, "check_against_measurements": "On 30 measured transition metals' bond enthalpies (nearly all to F, Cl or methyl, and none of them to Zr or Hf), ωB97M-V is off by a mean of 18 kJ/mol (4.8%), and passes the marks that were set beforehand. Its changes between like molecules are 23% off, and 47 of the 49 clear ones have the right sign. The other methods' mean errors are PBE0-D3(BJ) 3.7%, r²SCAN-D4 6.2%, ωB97M(2) 5.3%, CCSD(T) 3.8% on 25. CCSD(T)'s leaves out 1 case with a free Cu atom or opposed spins, withheld by a rule made after this check showed that such values can be far off.", "check_of_the_search": "Of 139 random reactions that were searched again, with 2.5 times the effort and other random starts, 0 of 263 species and 2 of 32 saddles came out over 4 kJ/mol lower. The largest fall in a barrier was 41 kJ/mol (13%). The reaction enthalpies moved by a mean of 0.1 kJ/mol (0.04%). That leaves out 1 whose repeat hadn't ended.", "products_less_reactants": {"enthalpy_at_298_K_kJ_per_mol": {"ωB97M-V": 374.0, "PBE0-D3(BJ)": 379.7, "r²SCAN-D4": 393.4, "ωB97M(2)": 384.4, "CCSD(T)": 379.3}, "agreement": "The 5 values agree on its sign. They span 19 kJ/mol, or 5% of ωB97M-V's.", "its_parts_kJ_per_mol": {"ωB97M-V electronic energy": 383.6, "spin–orbit shift": -5.6, "PBE0-D3(BJ) zero-point energy": -7.5, "heating to 298 K": 3.6}, "PBE0-D3(BJ)_entropy_at_298_K_J_per_mol_K": 159, "ωB97M-V_Gibbs_energy_at_1_bar_kJ_per_mol": {"298 K": 327, "500 K": 295, "700 K": 264}, "D3(BJ)_dispersion's_part_of_PBE0's_value_kJ_per_mol": 9.9}, "the_broken_bond_in_PBE0-D3(BJ)": {"ligand": "Cl", "distances_Å": {"Ta–Cl": 2.319}, "bond_order": 0.93, "relaxed_force_constant_N_per_m": 218, "ligand's_intrinsic_charge_e": -0.32, "ligand's_Bader_charge_e": -0.57, "electronic_energy_to_part_the_unrelaxed_fragments_kJ_per_mol": 459, "their_relaxation_afterwards_kJ_per_mol": {"the rest": -70, "the ligand": 0}}, "ceilings_on_the_rate": {"method": "A rough ceiling, as no path was searched: the equilibrium constant, times the rate at which the two products would rejoin if every collision of hard spheres 5 Å across did so, and at most kT/h. A barrier to rejoining, a change of spin or the need to line up makes the real rate lower, perhaps by powers of ten. It's the forward rate alone, in the high-pressure limit, so a small molecule at a reactor's pressure can be far slower, and a surface far faster. The rates aren't checked against measurements, and an error of 10 kJ/mol changes one 8-fold at 300 °C. The methods share their entropies, whose error can be tenfold too, and isn't in the spread.", "200 °C": {"log10_of_the_rate_per_s": {"ωB97M-V": -23.2, "PBE0-D3(BJ)": -23.8, "r²SCAN-D4": -25.3, "ωB97M(2)": -24.3, "CCSD(T)": -23.8}, "spread_across_methods_in_powers_of_ten": 2.1, "in_ωB97M-V": {"set_by": "the products' parting", "ΔH_kJ_per_mol": 374, "log10_of_the_prefactor_of_exp(−ΔH/RT)_per_s": 18.1}}, "300 °C": {"log10_of_the_rate_per_s": {"ωB97M-V": -16.0, "PBE0-D3(BJ)": -16.6, "r²SCAN-D4": -17.8, "ωB97M(2)": -17.0, "CCSD(T)": -16.5}, "spread_across_methods_in_powers_of_ten": 1.8, "in_ωB97M-V": {"set_by": "the products' parting", "ΔH_kJ_per_mol": 374, "log10_of_the_prefactor_of_exp(−ΔH/RT)_per_s": 18.1}}, "400 °C": {"log10_of_the_rate_per_s": {"ωB97M-V": -11.0, "PBE0-D3(BJ)": -11.5, "r²SCAN-D4": -12.5, "ωB97M(2)": -11.8, "CCSD(T)": -11.4}, "spread_across_methods_in_powers_of_ten": 1.5, "in_ωB97M-V": {"set_by": "the products' parting", "ΔH_kJ_per_mol": 374, "log10_of_the_prefactor_of_exp(−ΔH/RT)_per_s": 18.0}}}, "species": [{"species": "TaCl4(NH2)", "name": "amidotetrachlorotantalum", "formula": "H2Cl4NTa", "spin": "singlet", "starts_relaxed": {"by the learned potential": 24, "by DFT, until clearly higher": 3}, "in_PBE0-D3(BJ)": {"bonds_to_the_centre": [{"ligand": "Cl", "count": 2, "distances_Å": {"Ta–Cl": 2.282}, "bond_order": 0.99, "relaxed_force_constant_N_per_m": 246, "ligand's_intrinsic_charge_e": -0.29}, {"ligand": "Cl", "count": 2, "distances_Å": {"Ta–Cl": 2.318}, "bond_order": 0.94, "relaxed_force_constant_N_per_m": 218, "ligand's_intrinsic_charge_e": -0.32}, {"ligand": "NH2", "count": 1, "distances_Å": {"Ta–N": 1.941}, "bond_order": 1.16, "relaxed_force_constant_N_per_m": 405, "ligand's_intrinsic_charge_e": -0.18}], "angles_degrees": {"Cl–Ta–Cl": [92, 121, 171], "Cl–Ta–N": [85, 86, 119]}, "centre's_charge_e": {"intrinsic": 1.4, "Bader": 2.66}, "dipole_moment_D": 2.25, "highest_filled_level_eV": -8.74, "orbital_gap_eV": 5.41, "zero_point_energy_kJ_per_mol": 82.4, "entropy_at_298_K_J_per_mol_K": 406, "strongest_harmonic_infrared_bands_[cm⁻¹,km/mol]": [[364, 159], [401, 126], [524, 156], [710, 91], [3587, 88]], "atoms_Å": "Ta 0.000 0.000 0.000; Cl -1.663 -0.964 -1.230; Cl 1.634 -0.721 -1.478; Cl 0.573 2.189 -0.295; Cl -1.458 0.521 1.727; N 0.943 -1.061 1.323; H 0.654 -1.136 2.286; H 1.775 -1.595 1.121"}}, {"species": "TaCl3(NH2)", "name": "amidotrichlorotantalum", "formula": "H2Cl3NTa", "spin": "doublet", "⟨S²⟩_in_ωB97M-V": 0.753, "starts_relaxed": {"by the learned potential": 24, "by DFT, until clearly higher": 5}, "in_PBE0-D3(BJ)": {"bonds_to_the_centre": [{"ligand": "Cl", "count": 3, "distances_Å": {"Ta–Cl": 2.288}, "bond_order": 0.98, "relaxed_force_constant_N_per_m": 260, "ligand's_intrinsic_charge_e": -0.34}, {"ligand": "NH2", "count": 1, "distances_Å": {"Ta–N": 1.932}, "bond_order": 1.22, "relaxed_force_constant_N_per_m": 418, "ligand's_intrinsic_charge_e": -0.21}], "angles_degrees": {"Cl–Ta–Cl": [106, 121], "Cl–Ta–N": [103, 117]}, "centre's_charge_e": {"intrinsic": 1.22, "Bader": 2.26}, "centre's_intrinsic_spin_population": 0.93, "dipole_moment_D": 2.81, "highest_filled_level_eV": -5.3, "orbital_gap_eV": 3.06, "zero_point_energy_kJ_per_mol": 74.8, "entropy_at_298_K_J_per_mol_K": 400, "strongest_harmonic_infrared_bands_[cm⁻¹,km/mol]": [[394, 135], [560, 163], [710, 70], [3516, 34], [3620, 42]], "atoms_Å": "Ta 0.000 0.000 0.000; Cl -1.185 1.680 -1.006; Cl -1.436 -1.012 1.451; Cl 1.909 0.429 1.186; N 0.632 -1.054 -1.491; H 1.276 -0.715 -2.198; H 0.378 -2.012 -1.690"}}, {"species": "Cl", "name": "chlorine atom", "formula": "Cl", "smiles": "[Cl]", "spin": "doublet", "⟨S²⟩_in_ωB97M-V": 0.752}], "run_times": ["search over shapes, conformers and spins, with the learned potential OrbMol-v2, 2 runs (7 to 8 atoms): 24 to 25 s each on 4 vCPUs (AMD EPYC, Intel Xeon).", "PBE0-D3(BJ) relaxations and vibrations, in the DFT code (8 atoms): 350 s on 8 vCPUs (AMD EPYC).", "single points in four functionals, with PBE0's charges and bond orders, in the DFT code (8 atoms): 60 s on 8 vCPUs (AMD EPYC).", "PBE0-D3(BJ) relaxations and vibrations, in the DFT code, 2 runs (1 to 7 atoms): 5 to 2,279 s each on 4 vCPUs (AMD EPYC, Intel Xeon).", "single points in four functionals, with PBE0's charges and bond orders, in the DFT code, 2 runs (1 to 7 atoms): 7 to 189 s each on 4 vCPUs (AMD EPYC, Intel Xeon).", "PBE0 single points without and with spin–orbit coupling, in the DFT code, 3 runs (2 to 8 atoms): 3 to 76 s each on 4 vCPUs (AMD EPYC).", "CCSD(T) in a triple-zeta basis, and MP2 in a quadruple-zeta one, in the DFT code, 2 runs (7 to 8 atoms): 55 to 299 s each on 16 vCPUs (AMD EPYC).", "CCSD(T) in a triple-zeta basis, and MP2 in a quadruple-zeta one, in the DFT code (1 atoms): 4 s on 4 vCPUs (AMD EPYC).", "PBE0-D3(BJ) single points of the two unrelaxed fragments, in the DFT code (7 atoms): 27 s on 4 vCPUs (AMD EPYC)."]}